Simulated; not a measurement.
{"formula": "Na3Sr2EuSb2As", "space_group": "Amm2", "property": "refractive index and optical absorption", "method": {"name": "r²SCAN+rVV10 by independent particles, moved to HSE06's gap, without excitons, local fields, phonons or spin–orbit coupling", "program": "dft", "known_error": "In our test on PbTe, whose gap spin–orbit coupling nearly closes, this method falsely made it a solar cell of 28% efficiency."}, "notes": ["Spin–orbit coupling, which is left out, may change the gap and this spectrum.", "The onsets share the error of HSE06's gap. In our tests on three rock-salt chalcogenides of divalent europium, HSE06's gap was 1 to 1.5 eV narrower than the measured one, and we have no test on its other compounds.", "The remaining notes are on the crystal's structure and ground state.", "r²SCAN can make the volume of a compound of divalent Eu 5% too small.", "r²SCAN puts europium's filled 4f states too high, so the real gap may be much wider than r²SCAN's.", "The ground state's two gaps alone don't show whether spin–orbit coupling has inverted the bands.", "With spin–orbit coupling a gap in r²SCAN+rVV10 is usually too narrow, unless the bands are inverted, so it needn't be nearer the real one than the gap without.", "r²SCAN+rVV10 can choose the wrong magnetic order, or give one to a crystal that really has none."], "caution": "Some of these results are doubtful; see the notes after them.", "values": {"refractive_index_at_long_wavelengths": 2.66, "electronic_permittivity": 7.09, "refractive_index_at_589_nm": 2.94, "refractive_index_at_589_nm_by_polarisation": {"along a": 2.74, "along b": 3.04, "along c": 3.03}, "birefringence_at_long_wavelengths": 0.085, "birefringence_at_589_nm": 0.296, "abbe_number": null, "onset_of_direct_absorption_at_1_per_μm_eV": 1.46, "onset_above_band_gap_eV": 0.0, "onset_of_direct_absorption_at_10_per_μm_eV": 3.09, "direct_absorption_at_589_nm_per_μm": 4.7, "efficiency_of_an_ideal_solar_cell_0.5_μm_thick_by_direct_absorption_percent": 31.5}, "structure": {"cell": {"a": 4.734, "b": 13.917, "c": 8.078}, "sites": [["Na", "2a", 0, 0, 0], ["Na", "4d", 0, 0.1171, 0.3513], ["Sr", "4e", 0.5, 0.2016, 0.031], ["Eu", "2b", 0.5, 0, 0.6326], ["Sb", "4d", 0, 0.1645, 0.7322], ["As", "2b", 0.5, 0, 0.2391]], "relaxed_in": "r²SCAN+rVV10", "starting_structure": "a calculated one from the Open Quantum Materials Database"}, "ground_state": {"method": "r²SCAN+rVV10", "program": "dft", "energy_above_hull_meV_per_atom": 23, "magnetic_order": "ferromagnetic", "kind_of_order_is_decided_in_this_method": false}, "notes_on_the_results": {"notes": ["Spin–orbit coupling takes much of r²SCAN+rVV10's gap, so this spectrum, which lacks it, may be far from the real one.", "Every transition is moved up by 1.15 eV, which makes the least direct gap 1.46 eV, as in HSE06. That is also its band gap.", "The transition across r²SCAN+rVV10's least direct gap, at Γ, is weak: its Kane energy 2|p|²/m is 0.40 eV, as a mean over polarisations (1.2 along a, 0.00 along b and 0.00 along c). The first transition at that point whose mean Kane energy is 1 eV or more lies 1.12 eV higher.", "Some polarisation reaches 1 per μm at 1.46 eV, and at 1.92 eV all of them do, a spread of 0.46 eV. By axis, it is first reached at 1.46 eV along a, 1.81 eV along b and 1.92 eV along c.", "Up to 8 eV, the mean ε₂, smoothed by 0.1 eV, has peaks of 1.5 at 2.3 eV and 14 at 4.4 eV.", "Light of 589 nm lies above the direct gap, so the index there is the real part of a complex one, which we haven't tested and which can change fast with the wavelength. The mean index rises by 0.0557 from 656 to 486 nm, for an Abbe number of 34.9, which doesn't count, since the crystal absorbs at or near those wavelengths.", "Sunlight (AM1.5G) offers 30.6 mA/cm² above the band gap of 1.46 eV, of which a film 500 nm thick on a mirror, with no reflection at its front, absorbs 29.5. With only the radiative loss of a perfect absorber with that gap, a film's efficiency would be 31.5%. That is as uncertain as the absorption near the edge.", "The shift exceeds the gap that it corrects, so the strength of the absorption near the edge is uncertain. Where that absorption is strong, the index is uncertain too, even at long wavelengths. In a magnet one shift for all transitions is crude, and those within an ion's own shell, which colour many such crystals, are missing. If p, d or f levels of Sb form a band edge, spin–orbit coupling mixes them, which can brighten a weak or forbidden transition, though not one that parity forbids, and can shrink the spread between polarisations. r²SCAN+rVV10 misplaces the f levels of Eu, so the transitions from or to them are unreliable.", "The remaining notes are on the crystal's structure and ground state.", "The magnetic order is undecided, since the lowest states are too close to rank with confidence.", "The gap depends on the order: in r²SCAN+rVV10 and on the same k-points, another state, with opposed spins and no net moment, has a gap that is 0.10 eV wider."]}, "run_times": {"this_property": ["HSE06 single point with band energies (9 atoms, 45 k-points, bands at 6 k-points, spin-polarised): 28 s on 16 vCPUs (AMD EPYC).", "r²SCAN+rVV10 single point with independent-particle optics (9 atoms, 144 k-points, 72-point k-mesh for the optics, 128 bands, k·p interpolation between the k-points, spin-polarised): 69 s on 16 vCPUs (Intel Xeon).", "r²SCAN+rVV10 single point with independent-particle optics (9 atoms, 144 k-points, 1 k-point for the optics, 35 empty bands, spin-polarised): 1.9 min on 16 vCPUs (Intel Xeon).", "Together these used 56 vCPU-minutes."]}}